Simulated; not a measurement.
{"formula": "NbVPt2", "space_group": "P4/mmm", "property": "pair of antisites", "of": {"defect": "two of Nb, Pt and V on each other's sites", "charge": 0}, "method": {"name": "r²SCAN supercell, relaxed in a fixed cell", "program": "dft", "known_error": "It wasn't checked against measurement; in our tests larger cells changed it by up to 0.52 eV, and may change it by more where the two atoms aren't neighbours or leave their sites."}, "notes": ["The values leave out spin–orbit coupling."], "structure": {"cell": {"a": 3.872, "c": 4.029}, "sites": [["Nb", "1a", 0, 0, 0], ["V", "1c", 0.5, 0.5, 0], ["Pt", "2e", 0, 0.5, 0.5]], "relaxed_in": "r²SCAN", "starting_structure": "a calculated one from the Alexandria database"}, "values": {"energy_to_exchange_two_nearby_atoms_eV": null}, "ground_state": {"method": "r²SCAN", "program": "dft", "energy_above_hull_meV_per_atom": 42, "magnetic_order": "none"}, "notes_on_the_results": {"notes": ["Its energy isn't settled. It changes the moments of atoms over 4.9 Å away by up to 0.6 μB, so either its own holes or electrons have settled far from it, or the whole supercell has turned magnetic. In a supercell of 48 atoms that repeats every 9.5 Å, the calculation gave −0.20 eV for the exchange of Nb–V (2.74 Å). The cell's net moment changed by 0.78 μB. A lone swap's energy in this crystal may be very different, so nothing here counts as a value. A learned potential (PET-OMat) gave DFT its first guess."]}, "run_times": {"this_property": ["The learned potential PET-OMat, relaxations of a supercell with an antisite pair (48 atoms, 3 defect positions): 21 s on 16 vCPUs (AMD EPYC).", "r²SCAN relaxation in a fixed cell, 4 runs (48 atoms, 3×3×3 k-mesh, 4 steps): from 58 s to 3.2 min (spin-polarised) on 16 vCPUs (AMD EPYC), summing to 8.1 min.", "r²SCAN single point, 3 runs (48 atoms, spin-polarised): from 3.0 min (3×3×3 k-mesh) to 12 min (216 k-points) on 16 vCPUs, summing to 20 min.", "r²SCAN single point, 2 runs (4 atoms): 7 s (324 k-points) and 36 s (2,592 k-points) on 4 vCPUs (Intel Xeon).", "Together these used 7.5 vCPU-hours.", "Its runs, timed or not, include those on the perfect crystal."]}}